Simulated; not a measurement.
{"formula": "OsSi", "space_group": "P2_13", "property": "the gap and the moments in a hybrid functional", "method": {"name": "a hybrid functional, starting from the crystal as relaxed in r²SCAN", "program": "dft", "settings": {"hybrid": "PBE0"}, "run_in": "PBE0", "as_run": ["The DFT code calculated the crystal as relaxed in r²SCAN, with no atom moved, in PBE0, which has 25% exact exchange at every range, with the rest of exchange and correlation from PBE."], "in_general": "Bands and any moments are made self-consistent in the hybrid from the ground state's magnetic order, with atoms held and without spin–orbit coupling. The less a crystal screens, the more exact exchange it needs. In our tests against 125 nonmagnetic solids' measured gaps, HSE06 was mostly nearer where PBE0 gave under 5 eV, which averaged 0.5 too wide. PBE0 was nearer above. Beyond 6.5 eV both fell short. The DFT code gives the levels and the moments, and our own scripts find the band edges among them."}, "notes": ["The DFT code calculated the crystal as relaxed in r²SCAN, with no atom moved, in PBE0, which has 25% exact exchange at every range, with the rest of exchange and correlation from PBE."], "values": {"band_gap_by_PBE0_in_eV": 1.82}, "structure": {"cell": {"a": 4.758}, "sites": [["Os", "4a", 0.1264, 0.1264, 0.1264], ["Si", "4a", 0.4145, 0.4145, 0.4145]], "relaxed_in": "r²SCAN", "starting_structure": "a measured one from the Crystallography Open Database"}, "notes_on_the_results": {"notes": ["Band gap (PBE0): 1.82 eV, indirect, from a point near k = (0.29, 0, 0) to a point near k = (0.4, 0.04, 0). At their nearest, the two edges' k-points lie 0.15 Å⁻¹ apart. The least direct gap is 1.87 eV, at a point near k = (0.35, 0, 0). r²SCAN's own gap is 0.61 eV, and its least direct gap is 0.67 eV. Here k is in the reciprocal axes of the conventional cell."]}, "run_times": {"this_calculation": ["PBE0 single point (8 atoms, 128 k-points): 9 s on 16 vCPUs (AMD EPYC).", "PBE0 single point with band energies (8 atoms, 128 k-points, bands at 3 k-points): 17 s on 16 vCPUs (AMD EPYC).", "Together these used 6.9 vCPU-minutes."]}}